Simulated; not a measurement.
{"material": "amorphous Ge₁₉In₁₁Se₇₀", "family": "selector and phase-change alloys", "design": {"base": "Se", "second": "In", "second_percent": 11, "third": "Ge", "third_percent": 19, "fourth": null, "fourth_percent": 0}, "nominal_atomic_percent": {"Ge": 19.0, "In": 11.0, "Se": 70.0}, "method": "One cell of this glass, which learned potentials quenched from the melt and DFT then relaxed. One cell's values scatter about the glass's. The melts were cooled under a load, which was chosen to bring six trial glasses near their measured densities. So fast a quench leaves more disorder than a real glass has, and the composition may really crystallise or unmix. VASP then calculated the cells in r²SCAN+rVV10 at one k-point, without spin. A cell counts as relaxed if no force is over 0.15 eV/Å. A learned potential proposes how the ions follow a strain or a field, and directions in which it slides are pinned. That can leave one cell's modulus a fifth too high. The moduli are Voigt's averages, an upper bound. Neighbours are counted within 0.4 Å of the sum of their covalent radii but not across four-membered rings, and their means are over the atoms. The mean bond length averages each kind of bond's median. The formation energy is from the elements' crystals and molecules, whose runs had their own cutoff and k-meshes, with no correction. The electrons' responses are plain r²SCAN's. The spectrum is of independent electrons on a finer mesh, with the empty bands raised by HSE06's shift. Tauc's line is fitted where α is 100,000 to 400,000 per cm. The index is at 1550 nm, from that spectrum alone. The index leaves out the defects' absorption, below the Tauc gap or under 0.25 eV in r²SCAN. A nearly gapless cell's index can be a fifth from the others'.", "check_against_measurements": {"summary": "Against measurements on chalcogenide films and glasses, this method's mean error, and its root-mean-square error in a change, were: density 3% low and 4% (32 cases, and 1 with no value); Young's modulus 14% low and 20% (32 cases); index 7% high and 11% (18 cases); dielectric constant κ 4% high and 24% (8 cases, and 2 with no value); Tauc gap 22% low and 29% (27 cases). Over amorphous materials of all sorts, they were 1% high and 2% for 50 bond lengths, and 1% high and 13% for 53 coordination numbers. Between like materials the Tauc gap did no better than predicting no change. There were too few cases to judge dielectric constant κ. No formation energy or thermal conductivity was compared.", "properties": {"density": {"bar": "met", "least_change_taken_as_resolved": "10%"}, "Young's modulus": {"bar": "missed, with an error in a change of 20%, against a bar of 13% and 44% for predicting no change", "least_change_taken_as_resolved": "22%"}, "refractive index": {"bar": "missed, with an error in a change of 11%, against a bar of 3.5% and 22% for predicting no change", "least_change_taken_as_resolved": "13%"}, "mean bond length": {"bar": "missed, with an error in a change of 2.7% among films, against a bar of 2% and 22% for predicting no change", "least_change_taken_as_resolved": "4%"}, "mean coordination number": {"bar": "missed, with an error in a change of 13% (15% among films), against a bar of 10% and 69% for predicting no change", "least_change_taken_as_resolved": "17%"}}, "failed": {"Tauc gap, between like materials": "an error in a change of 29%, against a bar of 9% and 24% for predicting no change"}}, "atoms_in_the_cell": {"Ge": 19, "In": 10, "Se": 69}, "density_g_per_cm3": 4.534, "youngs_modulus_gpa": 18.354, "mean_coordination": 2.735, "mean_bond_length_angstrom": 2.462, "formation_energy_ev_per_atom": -0.234, "bulk_modulus_gpa": 13.949, "shear_modulus_gpa": 7.166, "failures": [], "structure_from_the_learned_potential": {"cubic_cell_side_angstrom": 14.232, "positions_angstrom": {"Ge": [[9.595, 10.899, 5.182], [12.454, 11.617, 13.218], [8.636, 7.103, 7.271], [5.051, 6.503, 3.327], [3.013, 1.895, 6.38], [12.078, 6.667, 7.482], [6.34, 3.365, 12.443], [5.609, 13.126, 10.862], [9.931, 8.194, 10.324], [7.61, 10.657, 9.193], [1.98, 13.637, 5.046], [10.594, 3.29, 7.845], [11.383, 8.406, 13.975], [2.618, 8.04, 4.442], [12.864, 12.002, 6.336], [3.746, 12.406, 2.072], [12.908, 13.341, 9.556], [6.974, 11.793, 4.086], [3.897, 5.087, 14.194]], "In": [[11.564, 4.495, 1.549], [13.591, 1.681, 6.909], [12.387, 1.561, 12.651], [1.541, 12.793, 13.926], [4.972, 10.707, 12.888], [0.64, 4.87, 0.804], [8.3, 6.227, 0.762], [8.269, 2.44, 0.673], [13.524, 6.792, 4.554], [5.247, 9.44, 6.647]], "Se": [[5.897, 8.307, 12.873], [1.59, 13.821, 11.583], [13.909, 1.217, 9.369], [6.097, 12.79, 2.136], [4.675, 1.07, 10.552], [11.593, 13.261, 11.6], [5.724, 9.276, 9.221], [2.985, 0.153, 1.146], [9.102, 4.141, 2.489], [11.666, 4.949, 9.103], [11.647, 8.665, 8.735], [5.398, 11.842, 5.776], [10.182, 1.438, 9.337], [2.776, 8.616, 6.689], [2.715, 1.433, 4.067], [2.362, 3.93, 9.2], [7.997, 2.506, 5.53], [0.622, 8.658, 3.354], [8.436, 4.107, 7.202], [0.146, 6.668, 7.024], [8.448, 4.45, 12.995], [13.721, 8.773, 14.202], [2.309, 11.655, 3.845], [0.266, 10.679, 7.368], [9.191, 0.046, 0.763], [13.696, 4.569, 3.149], [6.687, 12.639, 12.889], [0.628, 6.907, 10.881], [11.592, 2.759, 5.795], [10.445, 10.589, 13.995], [13.837, 9.987, 12.157], [3.002, 5.672, 4.118], [4.93, 3.032, 7.052], [8.835, 13.119, 4.909], [3.038, 10.699, 0.5], [12.873, 4.645, 13.465], [12.25, 1.865, 1.124], [10.394, 2.641, 11.327], [7.453, 8.652, 0.42], [0.727, 1.581, 12.587], [10.83, 0.464, 2.378], [11.288, 12.871, 7.848], [13.785, 13.923, 5.058], [2.67, 3.322, 0.808], [6.424, 1.236, 6.699], [5.751, 5.16, 1.5], [4.673, 4.975, 11.969], [10.797, 6.989, 12.182], [3.748, 11.664, 10.762], [2.748, 13.933, 7.274], [9.112, 10.336, 10.973], [8.254, 9.831, 3.554], [13.467, 12.662, 0.784], [4.545, 8.798, 3.188], [11.058, 6.754, 5.332], [6.723, 2.238, 10.398], [11.892, 10.57, 4.735], [7.154, 12.966, 9.031], [10.721, 7.211, 1.683], [5.818, 1.964, 14.223], [8.433, 9.841, 7.056], [6.166, 6.874, 6.652], [6.992, 6.069, 4.584], [1.371, 3.573, 6.932], [0.436, 11.736, 9.532], [8.223, 6.73, 9.662], [2.508, 7.595, 12.042], [0.808, 4.52, 10.779], [2.404, 6.998, 0.155]]}}, "structure_relaxed_by_dft": {"cubic_cell_side_angstrom": 14.295, "positions_angstrom": {"Ge": [[9.601, 11.057, 5.249], [12.521, 11.655, 13.261], [8.742, 7.262, 7.276], [5.084, 6.551, 3.318], [3.023, 1.918, 6.45], [12.1, 6.621, 7.421], [6.398, 3.434, 12.479], [5.623, 13.152, 11.008], [9.968, 8.157, 10.313], [7.584, 10.671, 9.268], [1.982, 13.725, 5.103], [10.578, 3.239, 7.869], [11.498, 8.396, 13.948], [2.636, 8.093, 4.495], [12.921, 12.086, 6.366], [3.751, 12.546, 2.151], [12.996, 13.391, 9.622], [6.946, 11.976, 4.202], [3.943, 5.162, 14.187]], "In": [[11.638, 4.474, 1.541], [13.603, 1.655, 6.994], [12.462, 1.54, 12.731], [1.549, 12.788, 14.015], [5.025, 10.728, 13.041], [0.667, 4.858, 0.731], [8.342, 6.245, 0.794], [8.41, 2.462, 0.538], [13.583, 6.845, 4.522], [5.321, 9.447, 6.636]], "Se": [[5.936, 8.298, 13.021], [1.647, 13.851, 11.674], [13.868, 1.27, 9.494], [6.075, 13.055, 2.293], [4.691, 1.051, 10.701], [11.656, 13.303, 11.661], [5.725, 9.271, 9.249], [2.921, 0.173, 1.177], [9.149, 4.122, 2.457], [11.771, 4.881, 9.057], [11.566, 8.657, 8.602], [5.319, 11.904, 5.841], [10.113, 1.447, 9.423], [2.828, 8.65, 6.747], [2.767, 1.458, 4.128], [2.317, 3.878, 9.243], [7.902, 2.588, 5.538], [0.664, 8.711, 3.348], [8.461, 4.148, 7.22], [0.107, 6.715, 7.013], [8.5, 4.573, 12.981], [13.83, 8.805, 14.218], [2.282, 11.748, 3.884], [0.301, 10.797, 7.351], [9.303, 0.032, 0.672], [13.813, 4.614, 3.102], [6.723, 12.689, 13.036], [0.594, 6.889, 10.942], [11.521, 2.548, 5.829], [10.52, 10.559, 13.99], [13.995, 10.084, 12.219], [3.047, 5.722, 4.144], [4.921, 2.993, 7.274], [8.816, 13.286, 5.078], [3.11, 10.76, 0.627], [12.928, 4.571, 13.48], [12.345, 1.824, 1.181], [10.438, 2.616, 11.422], [7.509, 8.698, 0.461], [0.753, 1.544, 12.672], [10.841, 0.445, 2.38], [11.375, 12.964, 7.896], [13.847, 14.024, 5.081], [2.743, 3.357, 0.703], [6.465, 1.256, 6.801], [5.776, 5.22, 1.469], [4.705, 5.012, 11.954], [11.044, 6.992, 12.094], [3.779, 11.657, 10.911], [2.702, 14.028, 7.348], [9.141, 10.289, 10.994], [8.246, 10.035, 3.588], [13.499, 12.68, 0.797], [4.611, 8.865, 3.313], [11.089, 6.687, 5.265], [6.712, 2.239, 10.436], [11.887, 10.682, 4.765], [7.172, 12.997, 9.171], [10.823, 7.215, 1.602], [5.9, 2.028, 14.268], [8.36, 9.947, 7.074], [6.273, 6.876, 6.62], [7.053, 6.082, 4.532], [1.324, 3.586, 6.987], [0.569, 11.919, 9.496], [8.269, 6.697, 9.63], [2.498, 7.617, 12.025], [0.787, 4.507, 10.837], [2.403, 7.03, 0.084]]}}, "run_times": ["melt and quench on a learned NEP in LAMMPS, and an anneal on PET-MAD-S 1.6, 6 runs (98 to 102 atoms): 1,070 to 1,215 s each on 4 vCPUs (AMD EPYC, Intel Xeon).", "r²SCAN+rVV10 relaxation in VASP, 6 runs (98 to 102 atoms): 336 to 1,359 s each on 16 vCPUs (AMD EPYC, Intel Xeon).", "r²SCAN response to a field in VASP, with no result: 133 s on 16 vCPUs (AMD EPYC).", "r²SCAN+rVV10 elastic constants in VASP, 6 runs (98 to 102 atoms): 740 to 1,431 s each on 16 vCPUs (AMD EPYC, Intel Xeon).", "HSE06 levels in VASP, 4 runs (98 to 102 atoms): 166 to 1,020 s each on 16 vCPUs (AMD EPYC, Intel Xeon).", "r²SCAN optical spectrum in VASP, 4 runs (98 to 102 atoms): 625 to 934 s each on 16 vCPUs (AMD EPYC, Intel Xeon).", "r²SCAN response to a field in VASP, 3 runs (98 to 102 atoms): 1,197 to 2,136 s each on 16 vCPUs (AMD EPYC, Intel Xeon).", "r²SCAN+rVV10 force constants in VASP, 3 runs (98 to 102 atoms): 457 to 662 s each on 16 vCPUs (AMD EPYC, Intel Xeon)."]}